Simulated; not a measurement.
{"formula": "CoP3", "space_group": "Im-3", "property": "the elastic constants, and the bulk, shear and Young's moduli", "method": {"name": "small strains, starting from the crystal as relaxed in r²SCAN+rVV10", "program": "our DFT code", "run_in": "r²SCAN+rVV10", "as_run": ["Our DFT code strained the relaxed crystal, in r²SCAN+rVV10."], "in_general": "The cell is strained slightly along each independent direction, its atoms are relaxed, and the elastic constants are read from the stresses, in the ground state's own method and magnetic order. The moduli are Hill's means for a dense polycrystal at 0 K. They say how a perfect crystal gives at first, and nothing of when it yields or breaks. Our DFT code, VASP or ABINIT gives the forces and stresses, and our own scripts fit the constants to them. Outside our DFT code they also relax the atoms, and they correct VASP's stress for its cutoff."}, "notes": ["Our DFT code strained the relaxed crystal, in r²SCAN+rVV10."], "values": {"bulk_modulus_in_GPa": 162, "shear_modulus_in_GPa": 132, "Young's_modulus_in_GPa": 311}, "structure": {"cell": {"a": 7.675}, "sites": [["Co", "8c", 0.25, 0.25, 0.25], ["P", "24g", 0, 0.1456, 0.3476]], "relaxed_in": "r²SCAN+rVV10", "starting_structure": "a measured one from the Crystallography Open Database"}, "notes_on_the_results": {"notes": ["Elastic constants in GPa (atoms relaxed under strains of about 2%): C₁₁ = 350, C₁₂ = 67.4, C₄₄ = 126.", "A polycrystal, by Hill's mean: bulk modulus 162 GPa, shear modulus 132 GPa, Young's modulus 311 GPa, Poisson's ratio 0.18."]}, "run_times": {"this_calculation": ["Our DFT code, r²SCAN+rVV10 relaxation in a fixed cell for the elastic constants, 2 runs (16 atoms, 10×10×10 k-mesh, 5 steps): 3.1 min each on 16 vCPUs (Intel Xeon)."]}}